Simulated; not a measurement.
{"formula": "Sr5Ca2Sn3N2", "space_group": "Cmmm", "property": "plasma frequency and Fermi velocity", "method": {"name": "r²SCAN", "program": "The DFT code and BoltzTraP2 26.3.1", "known_error": "In our tests on 28 metals, its plasma frequencies missed the measured ones by 13% in the median and were mostly too high, most of all in the magnets Fe and FeSn, at 1.7 and 2.6 times the measured."}, "notes": ["BoltzTraP2 interpolated the bands from 2099 irreducible k-points. The sums over the Fermi surface are at 300 K, without spin–orbit coupling. The plasma frequency is Drude's, unscreened. All electrons are taken to have one mean free path λ, which isn't calculated. Correlations that make electrons heavier are left out."], "caution": "Some of these results are doubtful; see the notes after them.", "values": {"plasma_frequency_eV": 1.2, "rms_fermi_velocity_1e5_m_per_s": 3.77, "resistivity_times_mean_free_path_1e-16_ohm_m2": 142, "lowest_plasma_frequency_eV": 0.54, "highest_plasma_frequency_eV": 1.59, "resistivity_times_mean_free_path_along_best_axis_1e-16_ohm_m2": 83.2, "resistivity_times_mean_free_path_along_worst_axis_1e-16_ohm_m2": 617}, "structure": {"cell": {"a": 4.876, "b": 25.664, "c": 5.291}, "sites": [["Sr", "2a", 0, 0, 0], ["Sr", "4i", 0, 0.198, 0], ["Sr", "4j", 0, 0.0965, 0.5], ["Ca", "4i", 0, 0.4036, 0], ["Sn", "2c", 0.5, 0, 0.5], ["Sn", "4j", 0, 0.2887, 0.5], ["N", "4i", 0, 0.1038, 0]], "relaxed_in": "r²SCAN", "starting_structure": "a calculated one from the Open Quantum Materials Database"}, "ground_state": {"method": "r²SCAN", "program": "dft", "energy_above_hull_meV_per_atom": 5, "magnetic_order": "none"}, "notes_on_the_results": {"notes": ["The plasma frequency is 1.59 eV along a, 1.23 along c and 0.54 along b, with a root mean square of 1.20. On their own k-mesh, these sums have 0.11 states per eV and atom at the Fermi level.", "The resistivity times λ is 83.2 × 10⁻¹⁶ Ω m² along a, 133 along c and 617 along b, with a harmonic mean of 142.", "In this method it has few carriers, whose number rests on a slight overlap of the bands, so these figures are only rough.", "The remaining notes are on the crystal's structure and ground state.", "The ground state's bands, in r²SCAN, touch or overlap only slightly, and that functional can close a real gap."]}, "run_times": {"this_property": ["r²SCAN single point with band energies, 9 runs (12 atoms, 160 k-points): from 12 s (bands at 60 k-points) to 80 s (bands at 2,099 k-points) on 16 vCPUs (AMD EPYC), summing to 4.3 min.", "BoltzTraP2, band interpolation and Boltzmann transport, 5 runs (12 atoms, 5 bands): from 2 s (60 irreducible k-points) to 24 s (2,099 irreducible k-points) on 4 vCPUs (AMD EPYC), summing to 37 s.", "Together these used 71 vCPU-minutes."]}}